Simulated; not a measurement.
{"formula": "C16H24MgN2O8", "space_group": "P-1", "property": "refractive index and optical absorption", "method": {"name": "r²SCAN+rVV10 by independent particles, moved to HSE06's gap, without excitons, local fields, phonons or spin–orbit coupling", "program": "dft", "known_error": "In our tests on three crystals of molecules or rare-gas atoms the refractive index was 6 to 9% too high, partly because their relaxed cells are denser than the measured ones."}, "notes": ["Local fields, which are strong in a molecule or a molecular ion, would lower the index most along its bonds, and can halve the birefringence, though they hardly changed a carbonate's.", "The onsets rest on HSE06's gap, which is too narrow in such crystals, and leave out excitons, which lower a real edge and so take back much of that error, or reverse it. In our two tests, that gap lay 0.3 and 0.4 eV above the measured edge of absorption.", "Coordinates of k are in the reciprocal axes of the conventional cell.", "The remaining notes are on the crystal's structure and ground state.", "In a crystal of molecules, the gap in r²SCAN+rVV10 was typically 35 to 45% narrower than by G₀W₀ in our tests."], "structure": {"cell": {"a": 7.46, "b": 7.704, "c": 9.172, "alpha": 83.21, "beta": 74.61, "gamma": 61.66}, "sites": [["N", "2i", 0.1054, 0.1979, 0.5747], ["H", "2i", 0.0465, 0.8517, 0.2732], ["H", "2i", 0.0933, 0.7052, 0.8563], ["H", "2i", 0.0777, 0.4274, 0.6897], ["H", "2i", 0.1616, 0.3916, 0.0915], ["H", "2i", 0.1573, -0.0286, 0.443], ["H", "2i", 0.31, 0.1322, 0.0556], ["H", "2i", 0.2425, 0.2998, 0.9051], ["H", "2i", 0.3214, 0.5632, 0.1515], ["H", "2i", 0.4031, 0.6732, 0.2629], ["H", "2i", 0.3768, 0.4553, 0.5129], ["H", "2i", 0.447, 0.7072, 0.0632], ["H", "2i", 0.4587, -0.0166, 0.2525], ["Mg", "1a", 0, 0, 0], ["C", "2i", 0.1661, 0.3309, 0.5912], ["C", "2i", 0.1884, 0.2706, 0.0236], ["C", "2i", 0.208, 0.079, 0.4535], ["C", "2i", 0.3388, 0.6936, 0.1644], ["C", "2i", 0.3332, 0.347, 0.4915], ["C", "2i", 0.3616, 0.7856, 0.7389], ["C", "2i", 0.376, 0.0851, 0.3474], ["C", "2i", 0.4434, 0.2188, 0.3676], ["O", "2i", -0.0007, 0.2592, 0.0396], ["O", "2i", 0.1436, 0.8685, 0.1795], ["O", "2i", 0.2828, 0.9008, 0.8517], ["O", "2i", 0.29, 0.6802, 0.708]], "relaxed_in": "r²SCAN+rVV10", "starting_structure": "a measured one from the Crystallography Open Database"}, "values": {"refractive_index_at_long_wavelengths": 1.65, "electronic_permittivity": 2.73, "refractive_index_at_589_nm": 1.68, "refractive_index_at_589_nm_by_polarisation": {"at 49° from c": 1.49, "at 29° from b": 1.77, "at 44° from a": 1.77}, "birefringence_at_long_wavelengths": 0.261, "birefringence_at_589_nm": 0.286, "abbe_number": 31, "onset_of_direct_absorption_at_1_per_μm_eV": 4.8, "onset_above_band_gap_eV": 0.08, "onset_of_direct_absorption_at_10_per_μm_eV": 5.03, "direct_absorption_at_589_nm_per_μm": 0, "efficiency_of_an_ideal_solar_cell_0.5_μm_thick_by_direct_absorption_percent": 0.0}, "ground_state": {"method": "r²SCAN+rVV10", "program": "dft", "energy_above_hull_meV_per_atom": 176, "magnetic_order": "none"}, "notes_on_the_results": {"notes": ["Every transition is moved up by 0.97 eV, which makes the least direct gap 4.76 eV, as in HSE06. The band gap in HSE06 is 4.72 eV, and without phonons nothing is absorbed between the two.", "The transition across r²SCAN+rVV10's least direct gap, at a point near k = (0.25, 0.22, 0.22), is forbidden or nearly so: its Kane energy 2|p|²/m is under 0.01 eV. The first transition at that point whose mean Kane energy is 1 eV or more lies 1.34 eV higher.", "Some polarisation reaches 1 per μm at 4.77 eV, and at 4.93 eV all of them do, a spread of 0.16 eV. The first polarisation lies at 46° from b and the last at 36° from c, 81° apart.", "Up to 12 eV, the mean ε₂, smoothed by 0.1 eV, has 5 peaks, of which the lowest in energy and the most prominent are 1.8 at 5.2 eV, 3.8 at 6.2 eV, 1.3 at 7.4 eV and 1.4 at 8.4 eV.", "The remaining notes are on the crystal's structure and ground state.", "Its volume ends 9% smaller than in the measured structure from which it began. The calculation leaves out thermal and zero-point expansion."]}, "run_times": {"this_property": ["HSE06 single point with band energies (51 atoms, 18 k-points, bands at 10 k-points): 31 s on 16 vCPUs (AMD EPYC).", "r²SCAN+rVV10 single point with independent-particle optics (51 atoms, 48 k-points, 193 bands, k·p interpolation between the k-points): 36 s on 16 vCPUs (AMD EPYC).", "r²SCAN+rVV10 single point with independent-particle optics (51 atoms, 48 k-points, 1 k-point for the optics, 74 empty bands): 37 s on 16 vCPUs (Intel Xeon).", "Together these used 28 vCPU-minutes."]}}